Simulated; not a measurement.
{"formula": "Bi2S3", "space_group": "Pnma", "property": "relaxed structure and ground state", "method": {"name": "revPBE", "program": "dft", "in_general": "The crystal is relaxed with density functional theory in a plane-wave PAW code, using revPBE, a GGA functional, with spin. DFT starts from a learned potential's guess (PET-MAD or PET-OMat) where that lies near the starting structure, and from the starting structure too where the guess goes far. A few collinear magnetic orders are tried wherever a moment survives, and the relaxation keeps the starting symmetry unless such an order lowers it. All this is at 0 K, for perfectly ordered crystals, without zero-point energy, spin–orbit coupling, a Hubbard U or long-range dispersion forces.", "caveats": ["Spin–orbit coupling, which is left out, may narrow or close this gap. In our tests on 266 insulators with bismuth, pooled over methods from PBE and r²SCAN to hybrids and G₀W₀, it took 0.45 eV off the gap in the median, and up to 1.7."]}, "caution": "Some of these results are doubtful; see the notes after them.", "values": {"volume_Å3_per_atom": 35.53, "density_g_per_cm3": 4.81, "formation_energy_eV_per_atom": -0.315, "band_gap_eV": 1.42, "least_direct_gap_eV": 1.53, "magnetic_order": "none"}, "structure": {"cell": {"a": 16.099, "b": 4.062, "c": 10.866}, "sites": [["Bi", "4c", 0.0336, 0.25, 0.1567], ["Bi", "4c", 0.3892, 0.25, 0.9634], ["S", "4c", 0.0328, 0.25, 0.6415], ["S", "4c", 0.1678, 0.25, 0.3175], ["S", "4c", 0.3974, 0.25, 0.5311]], "relaxed_in": "revPBE", "starting_structure": "a measured one from the Crystallography Open Database", "before_relaxation": {"space_group": "Pnma", "cell": {"a": 11.354, "b": 3.991, "c": 11.188}, "sites": [["Bi", "4c", 0.0167, 0.25, 0.1744], ["Bi", "4c", 0.3408, 0.25, 0.9659], ["S", "4c", 0.0492, 0.25, 0.6287], ["S", "4c", 0.2171, 0.25, 0.308], ["S", "4c", 0.3752, 0.25, 0.5575]]}}, "measured": ["Measured at an unlisted temperature: a = 11.354 Å, b = 3.991 Å and c = 11.188 Å (Kyono and Kimata, American Mineralogist 89, 932, 2004; COD 9003474). The relaxed volume is 40.2% larger. In the measured cell, the relaxed fractional coordinates put every atom within 0.57 Å of its measured place."], "notes_on_the_results": {"notes": ["Relaxed Bi₂S₃: space group Pnma, 20 atoms in the primitive cell, 35.53 Å³ per atom, 4.81 g/cm³", "Neighbours: Bi1 has 6 S at 2.69 to 3.17 Å [BiS₆ octahedron, uneven bonds, angles 80 to 103°]. Bi2 has 5 S (1 at 2.58, 2 at 2.73 and 2 at 3.07 Å). S1 has 5 Bi (1 at 2.58, 2 at 3.07 and 2 at 3.17 Å). S2 has 3 Bi (2 at 2.73 and 1 at 2.78 Å). S3 has 3 Bi (2 at 2.69 and 1 at 2.99 Å).", "The strongest bonds, judged by their lengths, form layers, and the shortest contact between those is S–S at 4.37 Å.", "DFT ends in this structure from a learned potential's guess, which lay near the starting structure.", "Formation energy: −0.315 eV per atom, from rhombohedral Bi (space group R-3m) and orthorhombic S₈ (space group Fddd).", "Magnetism: no moments survive from a start with parallel spins.", "Band gap (revPBE): 1.42 eV, indirect, from a point near k = (0, 0.06, 0) to the zone-boundary point k = (0, 0, 0.5). The least direct gap is 1.53 eV, at a point near k = (0, 0, 0.41). Spin–orbit coupling, which is left out, may narrow or close this gap. In our tests on 266 insulators with bismuth, pooled over methods from PBE and r²SCAN to hybrids and G₀W₀, it took 0.45 eV off the gap in the median, and up to 1.7. Here k is in the reciprocal axes of the conventional cell."], "on_the_method": {"caveats": ["Its layers, chains or molecules are all but unbound in this functional, so its volume probably depends on where the relaxation stopped."]}}, "run_times": {"this_calculation": ["revPBE single point (20 atoms, 20 k-points, spin-polarised): 25 s on 4 vCPUs (Intel Xeon).", "revPBE relaxation, unconverged (20 atoms, 20 k-points, 30 steps): 5.1 min on 4 vCPUs (Intel Xeon).", "revPBE relaxation (20 atoms, 16 k-points, 2 steps): 20 s on 4 vCPUs (Intel Xeon).", "revPBE relaxation (20 atoms, 60 k-points, 2 steps): 47 s on 16 vCPUs (Intel Xeon).", "revPBE single point with band energies (20 atoms, 16 k-points, bands at 37 k-points): 23 s on 16 vCPUs (Intel Xeon).", "revPBE single point with band energies, 2 runs (20 atoms, 16 k-points): 27 s (bands at 16 k-points) and 48 s (bands at 14 k-points) on 4 vCPUs (Intel Xeon).", "Together these used 47 vCPU-minutes."]}}